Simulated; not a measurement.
{"formula": "TaNbC", "space_group": "C2/m", "property": "plasma frequency and Fermi velocity", "method": {"name": "r²SCAN", "program": "The DFT code and BoltzTraP2 26.3.1", "known_error": "In our tests on 28 metals, its plasma frequencies missed the measured ones by 13% in the median and were mostly too high, most of all in the magnets Fe and FeSn, at 1.7 and 2.6 times the measured."}, "notes": ["BoltzTraP2 interpolated the bands from 5615 irreducible k-points. The sums over the Fermi surface are at 300 K, without spin–orbit coupling. The plasma frequency is Drude's, unscreened. All electrons are taken to have one mean free path λ, which isn't calculated. Correlations that make electrons heavier are left out."], "structure": {"cell": {"a": 11.3, "b": 3.121, "c": 5.409, "beta": 118.59}, "sites": [["Ta", "4i", 0.1239, 0, 0.4574], ["Nb", "4i", 0.3758, 0, 0.0427], ["C", "4i", 0.2507, 0, 0.2532]], "relaxed_in": "r²SCAN", "starting_structure": "a calculated one from the Alexandria database"}, "values": {"plasma_frequency_eV": 3.4, "rms_fermi_velocity_1e5_m_per_s": 5.21, "resistivity_times_mean_free_path_1e-16_ohm_m2": 24.2, "lowest_plasma_frequency_eV": 3.25, "highest_plasma_frequency_eV": 3.58, "resistivity_times_mean_free_path_along_best_axis_1e-16_ohm_m2": 22.0, "resistivity_times_mean_free_path_along_worst_axis_1e-16_ohm_m2": 26.1}, "ground_state": {"method": "r²SCAN", "program": "dft", "energy_above_hull_meV_per_atom": 4, "magnetic_order": "none"}, "notes_on_the_results": {"notes": ["The plasma frequency is 3.58 eV at 13° from the normal to the bc plane, 3.36 at 13° from c and 3.25 along b, with a root mean square of 3.40. On their own k-mesh, these sums have 0.23 states per eV and atom at the Fermi level.", "The resistivity times λ is 22.0 × 10⁻¹⁶ Ω m² at 8° from the normal to the bc plane, 24.9 at 8° from c and 26.1 along b, with a harmonic mean of 24.2."]}, "run_times": {"this_property": ["r²SCAN single point with band energies (6 atoms, 512 k-points, bands at 263 k-points): 20 s on 4 vCPUs (AMD EPYC).", "r²SCAN single point with band energies, 8 runs (6 atoms, 512 k-points): from 8 s (bands at 320 k-points) to 15 s (bands at 1,871 k-points) on 16 vCPUs (AMD EPYC), summing to 91 s.", "BoltzTraP2, band interpolation and Boltzmann transport, 3 runs (6 atoms): from 7 s (4 bands, 263 irreducible k-points) to 20 s (5 bands, 1,690 irreducible k-points) on 4 vCPUs (AMD EPYC), summing to 35 s.", "BoltzTraP2, band interpolation and Boltzmann transport (6 atoms, 5 bands, 5,615 irreducible k-points): 78 s on 32 vCPUs (Intel Xeon).", "Together these used 70 vCPU-minutes."]}}